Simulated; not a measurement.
{"formula": "CsMgGaF6", "space_group": "Imma", "property": "effective masses", "method": {"name": "r²SCAN without spin–orbit coupling or phonons, as the bare bands' conductivity masses, averaged over each edge's carriers at 300 K", "program": "The DFT code and BoltzTraP2 26.3.1", "known_error": "We have no test on bands as narrow as its holes', whose masses depend strongly on the functional, and whose real carriers often hop as small polarons, while in our tests the electrons' masses of 12 semiconductors were 8% off HSE06's."}, "notes": ["A carrier's mass is the harmonic mean over directions.", "The distance to the next band is the least at one k-point, among the states within 0.1 eV of the edge.", "Coordinates of k are in the reciprocal axes of the conventional cell.", "The remaining notes are on the crystal's structure and ground state.", "The gap of a halide in r²SCAN is typically 25 to 35% too narrow, by our tests."], "structure": {"cell": {"a": 7.225, "b": 7.267, "c": 10.231}, "sites": [["Cs", "4e", 0, 0.25, 0.6179], ["Mg", "4c", 0.25, 0.25, 0.25], ["Ga", "4a", 0, 0, 0], ["F", "4e", 0, 0.25, 0.32], ["F", "4e", 0, 0.25, 0.9362], ["F", "16j", 0.1853, 0.0528, 0.1219]], "relaxed_in": "r²SCAN", "starting_structure": "a calculated one from the Materials Project"}, "values": {"electron_mass_mₑ": 0.55, "electron_masses_by_direction_mₑ": {"along b": 0.53, "along a": 0.56, "along c": 0.56}, "electron_density_of_states_mass_mₑ": 0.54, "effective_density_of_conduction_states_at_300_K_per_cm3": 1e+19, "conduction_bottom_at": "Γ", "distance_to_the_next_conduction_band_eV": 2.59, "hole_mass_mₑ": 9.4, "hole_masses_by_direction_mₑ": {"along a": 4.4, "along c": 17, "along b": 31}, "hole_density_of_states_mass_mₑ": 13, "effective_density_of_valence_states_at_300_K_per_cm3": 1.2e+21, "valence_top_at": "near k = (0.58, 0, 0)", "distance_to_the_next_valence_band_eV": 0.0}, "ground_state": {"method": "r²SCAN", "program": "dft", "energy_above_hull_meV_per_atom": 0, "magnetic_order": "none"}, "run_times": {"this_property": ["r²SCAN single point with band energies, 5 runs (18 atoms, 48 k-points): from 6 s (bands at 38 k-points) to 85 s (bands at 320 k-points) on 16 vCPUs (Intel Xeon), summing to 2.9 min.", "BoltzTraP2, band interpolation and Boltzmann transport (18 atoms, 6 bands, 485 irreducible k-points): 5 s on 4 vCPUs (Intel Xeon).", "Together these used 47 vCPU-minutes."]}}